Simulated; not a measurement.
{"formula": "BaVO3", "space_group": "Pm-3m", "property": "core-level binding energy in X-ray photoemission", "of": {"line": "V 2p3/2"}, "method": {"name": "r²SCAN+U (U = 1 eV on V) without the valence electrons' spin–orbit coupling, with a core electron lifted to the Fermi level on one atom in a supercell of 40 atoms, and the valence electrons relaxed (ΔSCF)", "program": "our DFT code", "known_error": "We have set no line with a U against a measurement. Without one, r²SCAN's own energies in crystals with a gap were usually too high, by up to 1.3 eV for a 1s line and 3.8 for others."}, "notes": ["Whether the hole leaves its atom in the same spin state wasn't checked.", "The energies are the calculation's own, with no measured line to set their scale. In the supercell, our DFT code's search for a lower state of the electrons was off. Satellites, vibrations and surfaces are left out.", "The remaining notes are on the crystal's structure and ground state.", "A real form can lie above another if it is made at high pressure or temperature. DFT can also misrank two forms, as r²SCAN puts rutile above anatase, and hcp Co above bcc.", "r²SCAN+U can choose the wrong magnetic order, or give one to a crystal that really has none.", "A U can give moments to a compound with one d electron that really has none, as it does the metal SrVO₃, and VO₂, whose ions really pair."], "caution": "Some of these results are doubtful; see the notes after them.", "structure": {"cell": {"a": 3.939}, "sites": [["Ba", "1a", 0, 0, 0], ["V", "1b", 0.5, 0.5, 0.5], ["O", "3c", 0, 0.5, 0.5]], "relaxed_in": "r²SCAN+U (U = 1 eV on V)", "starting_structure": "a calculated one from the Materials Project"}, "values": {"binding_energy_from_the_fermi_level_eV": 515.0, "counted_from": "the Fermi level"}, "ground_state": {"method": "r²SCAN+U", "program": "our DFT code", "energy_above_hull_meV_per_atom": 95, "magnetic_order": "ferromagnetic"}, "notes_on_the_results": {"notes": ["The spins were started in the crystal's ferromagnetic order. The calculated moment on V, if it is real, would split the line into a multiplet. The hole's spin is lined up with it in the cheaper way, and only that one energy is given.", "A magnetic oxide or halide that has no gap here may be a false metal, whose orbitals can rearrange throughout the supercell once the hole lowers the symmetry, and so make the hole too cheap. A cell of 20 atoms gives the same cost within 0.2 eV, which shows no sign of such a rearrangement. It doesn't tell whether the real crystal has a gap.", "In VASP's r²SCAN this hole's atom ended in another spin state.", "The remaining notes are on the crystal's structure and ground state.", "Another structure of this formula, one from the Materials Project in space group C2, lies 29 meV per atom below the crystal.", "The lowest calculated mixture of competing phases rests on the fitted energy of V, with which that metal's compounds are usually off by 0.1 eV for each of its atoms, and seldom by over 0.3. Alloys and other metal-rich compounds of V are left out in r²SCAN+U, and one of them might lower the mixture.", "The V ions lie on a symmetry axis and, by a rough count from the net moment, may have their d level partly filled, and no run started from a Jahn–Teller distortion that alternates from ion to ion. So r²SCAN+U could have missed a gap that needs such a distortion, or an order of the orbitals or charges.", "The crystal comes out as a metal with its U, which suits insulators: a U favours moments, and an order of charges or orbitals that would open a gap can be missed."]}, "run_times": {"this_property": ["Our DFT code, r²SCAN+U single point, 2 runs (5 atoms, spin-polarised): 7 s (500 k-points) and 8 s (432 k-points) on 4 vCPUs (AMD EPYC).", "Our DFT code, r²SCAN+U ΔSCF core-level binding energy from a ground state and a core-hole run, 2 runs (spin-polarised): 18 s (20 atoms, 5×5×5 k-mesh) and 67 s (40 atoms, 54 k-points) on 16 vCPUs (AMD EPYC).", "Our DFT code, r²SCAN single point (5 atoms, 432 k-points, spin-polarised): 6 s on 4 vCPUs (AMD EPYC).", "Our DFT code, r²SCAN ΔSCF core-level binding energy from a ground state and a core-hole run (40 atoms, 54 k-points, spin-polarised): 55 s on 16 vCPUs (AMD EPYC).", "Together these used 39 vCPU-minutes."]}}